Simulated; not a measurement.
{"formula": "CaRhF6", "space_group": "C2/m", "property": "electric field gradients and quadrupole couplings", "method": {"name": "r²SCAN", "program": "dft", "known_error": "In our tests on 74 crystals, none a known magnet or with a U, 83 quadrupole couplings lay typically 10% from the measured ones, but small ones can be far off, and in four salts with nearly degenerate d orbitals Fe's Mössbauer splittings were mostly 1.6 to 3 times too large."}, "notes": ["The gradients are for atoms at rest. Vzz is the tensor's principal value of largest size. A coupling is the size of eQVzz/h, for the isotope's tabulated quadrupole moment Q (Stone, IAEA, INDC(NDS)-0833, 2021). A site's number counts its element's sites in the structure's order.", "The gradients are those of the magnetic state, whose order, uneven filling of the orbitals or slight distortion can give a site a gradient or an asymmetry that the structure's symmetry forbids. Where it makes a site's atoms differ, the largest is given. An NQR line leaves out the hyperfine field of that order, which would split it.", "The remaining notes are on the crystal's structure and ground state.", "r²SCAN can choose the wrong magnetic order, or give one to a crystal that really has none."], "caution": "The crystal's structure or ground state is in some doubt; see the notes after the results.", "structure": {"cell": {"a": 9.733, "b": 5.849, "c": 5.594, "beta": 125.82}, "sites": [["Ca", "2a", 0, 0, 0], ["Rh", "2d", 0, 0.5, 0.5], ["F", "4i", 0.27, 0, 0.3917], ["F", "8j", 0.0613, 0.2708, 0.7856]], "relaxed_in": "r²SCAN", "starting_structure": "a calculated one from the Alexandria database"}, "values": {"sites": {"Ca": {"Vzz_1e21_V_per_m2": -1.55, "asymmetry": 0.14, "Vzz_axis": "towards a neighbouring F", "isotope": "43Ca", "quadrupole_coupling_size_MHz": 1.52, "highest_NQR_line_MHz": 0.326}, "Rh": {"Vzz_1e21_V_per_m2": -26.6, "asymmetry": 0.01}, "F1": {"Vzz_1e21_V_per_m2": 18.2, "asymmetry": 0.07}, "F2": {"Vzz_1e21_V_per_m2": 16.7, "asymmetry": 0.4}}}, "ground_state": {"method": "r²SCAN", "program": "dft", "energy_above_hull_meV_per_atom": 7, "magnetic_order": "antiferromagnetic"}, "notes_on_the_results": {"notes": ["The remaining notes are on the crystal's structure and ground state.", "The crystal's relaxation moved far from the starting structure.", "The crystal lies 7 meV per atom above another structure of this formula, one from the Materials Project in space group R-3.", "Without a U, the gap in r²SCAN of a compound with moments on an open d shell can be several times too narrow.", "The ground state leaves out spin–orbit coupling, which is strong on Rh, and can change or remove the moments, and with them the order and any gap."]}, "run_times": {"this_property": ["r²SCAN single point with electric field gradients (16 atoms, 192 k-points, spin-polarised): 67 s on 16 vCPUs (AMD EPYC)."]}}